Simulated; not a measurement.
{"formula": "CaYAgTe3", "space_group": "C2/m", "property": "band gap", "method": {"name": "HSE06, without phonons or spin–orbit coupling, but for the values that name the coupling", "program": "dft", "known_error": "In our tests on 80 compounds of Cu or Ag, HSE06 missed the measured gap by 0.35 eV on average, and was usually too narrow."}, "notes": ["The change that spin–orbit coupling makes to the gap is from HSE06 made self-consistent with it.", "Coordinates of k are in the reciprocal axes of the conventional cell."], "structure": {"cell": {"a": 19.569, "b": 4.284, "c": 8.782, "beta": 102.45}, "sites": [["Ag", "4i", 0.0414, 0, 0.713], ["Ca", "4i", 0.3761, 0, 0.9317], ["Y", "4i", 0.3367, 0, 0.4111], ["Te", "2a", 0, 0, 0], ["Te", "2d", 0, 0.5, 0.5], ["Te", "4i", 0.1735, 0, 0.3463], ["Te", "4i", 0.1845, 0, 0.8455]], "relaxed_in": "r²SCAN+rVV10", "starting_structure": "a calculated one from the Open Quantum Materials Database"}, "values": {"band_gap_eV": 0.97, "gap_type": "indirect", "valence_top_at": "Γ", "conduction_bottom_at": "zone-boundary point k = (1, 0, 0)", "least_direct_gap_eV": 1.1, "least_direct_gap_at": "zone-boundary point k = (1, 0, 0)", "band_gap_with_spin_orbit_eV": 0.82, "least_direct_gap_with_spin_orbit_eV": 1.03}, "ground_state": {"method": "r²SCAN+rVV10", "program": "dft", "energy_above_hull_meV_per_atom": 44, "band_gap_eV": 0.61, "band_gap_with_spin_orbit_eV": 0.49, "magnetic_order": "none"}, "run_times": {"this_property": ["HSE06 single point with band energies (12 atoms, 60 k-points, bands at 2 k-points): 35 s on 32 vCPUs (Intel Xeon).", "HSE06 single point with band energies (12 atoms, 15 k-points, bands at 1 k-point): 17 s on 16 vCPUs (Intel Xeon).", "HSE06 single point (12 atoms, 60 k-points): 27 s on 32 vCPUs (Intel Xeon).", "HSE06+SOC single point with band energies (12 atoms, 15 k-points, bands at 1 k-point): 74 s on 32 vCPUs (Intel Xeon).", "Together these used 77 vCPU-minutes."]}}